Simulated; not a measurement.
{"material": "amorphous SiO₂/largely crystalline HfO₂ with an oxide layer of 50% B and 50% Ce", "family": "dipole layers between amorphous silica and largely crystalline hafnia", "design": {"dopant": "B", "codopant": "Ce", "share": 50}, "added_cations_1e14_per_cm2": {"B": 3.63, "Ce": 3.63}, "method": "Learned potentials made this structure. NEP89 quenched the two films, and PET-MAD relaxed them, and then, with every mass set to 25 u, melted the middle of the stack at 5000 K, held it at 3200 K for 4.5 ps, cooled it to 1400 K in 9 ps and then to 100 K, and relaxed it. r²SCAN at 500 eV (PAW, Γ point, dipole correction) then relaxed it for up to 12 steps, towards 0.12 eV/Å. Atoms tagged 0 stayed where the potentials put them, and those tagged 2 moved as one body. The undoped stacks' and crystalline oxides' values were calculated beforehand in the DFT code, with the same PAW files. A threshold shift is the vacuum step of a blank, which is the same stack with a layer of HfO₂, less this stack's.", "check_against_measurements": "This method missed its check: for six elements, differences between mean shifts were 0.32 V off, where 0.25 was allowed and predicting no change gives 0.44. That supports a large change's direction, and not its size. The other quantities are unchecked. No measured shift was compared for B. No measured shift was compared for Ce.", "limits": "There is no silicon channel, gate metal or fixed charge, and the layer was put at the interface by hand. The potentials have no explicit long-range electrostatics. PET-MAD's energies favour large dipoles more than r²SCAN's do, so it probably exaggerates differences between layers. The slab's free faces can set its gap. The melt's height is fixed by an assumed volume for each oxide, which the added thickness mostly repeats.", "note": "This is one small glass. Its step scatters from glass to glass by 0.6 to 1.2 V, depending on the layer, so only the mean of many is a prediction. A state's shares are as the DFT code divides it among the atoms, and another division would give other shares.", "zero_of_the_shifts": "The blank only adds HfO₂ to HfO₂, which should shift nothing, yet its vacuum step lies 0.26 ± 0.05 V from that of the stack with no layer, for an unknown cause. So the zero of these shifts is unsure by about that much, and those from the blank were mostly more negative than the measured ones.", "threshold_shift_of_all_cells_V": {"mean": -0.518, "standard_error": 0.064, "cells": 124, "mean_from_the_stack_with_no_layer": -0.257}, "r2SCAN": {"vacuum_step_hafnia_less_silica_eV": -0.658, "slab_gap_eV": 1.154, "highest_filled_state_shares": {"Si": 0.0, "O": 0.95, "Hf": 0.05, "Ce": 0.0, "B": 0.0}, "lowest_empty_state_shares": {"Si": 0.0, "O": 0.03, "Hf": 0.0, "Ce": 0.97, "B": 0.0}, "threshold_shift_V": 0.037, "largest_force_left_eV_per_angstrom": 0.083, "dopants": {"B": {"effective_coordination_number": 3.21, "oxygen_bond_angstrom": 1.406, "share_of_its_oxygens_on_Si": 0.42, "share_of_its_oxygens_on_Hf": 0.33}, "Ce": {"effective_coordination_number": 5.28, "oxygen_bond_angstrom": 2.232, "share_of_its_oxygens_on_Si": 0.3, "share_of_its_oxygens_on_Hf": 0.55}}, "Si_O_Si_bridges": 43, "oxygens_on_one_Si": 10, "O_O_bonds": 0}, "structure_from_the_learned_potentials": {"cell_angstrom": [10.5, 10.5, 29.0], "elements": "Si O O Si Si O O O O Si O O O Si O Si O Si O O O O Si O Si Si Si Si O O Si O O O Si Si Si Si O O O O Si O O O Si O O O O O O O O Si O O O O O O O O O Si O Si O Si O Si O O O Hf O O Hf O Hf Hf Hf O O Hf Hf O Hf O O O Hf O Hf O O O O O Hf Hf O O Hf O Hf O O O O O O Hf Hf O O Hf O O O O O Hf O Hf O O O Hf O Hf O O O Hf Hf O O Hf O O O O Ce B B Ce Ce O O O O O O O B O O O O O O Ce O B", "tags": "0111101011101010110111000111001100110100100001010011111111011110001000012122112121212112222112111121222122111121111221221211222222122112121121211111111111111111111111", "positions_angstrom": [[6.169, 8.598, 8.389], [0.022, 5.592, 10.177], [9.808, 3.186, 9.527], [9.317, 0.443, 11.603], [7.572, 6.132, 11.37], [3.147, 6.063, 6.63], [1.342, 7.246, 11.537], [7.966, 6.501, 5.886], [5.379, 8.137, 9.723], [6.658, 10.07, 12.969], [7.405, 8.699, 18.584], [3.481, 0.656, 8.05], [6.028, 5.842, 11.566], [1.668, 5.991, 7.32], [7.818, 0.388, 12.185], [1.436, 3.488, 6.021], [1.964, 6.772, 16.592], [0.272, 3.017, 12.618], [7.749, 8.847, 8.58], [2.882, 1.499, 15.873], [5.28, 1.117, 10.069], [6.564, 1.813, 15.597], [9.06, 3.06, 6.366], [9.16, 4.525, 7.011], [2.323, 1.757, 8.237], [9.512, 4.408, 10.493], [4.496, 5.722, 12.021], [0.869, 6.974, 10.035], [2.502, 4.258, 5.008], [5.231, 5.897, 5.23], [8.869, 7.91, 9.261], [9.587, 3.997, 12.084], [0.892, 1.212, 8.759], [1.892, 6.64, 8.8], [4.821, 8.46, 11.212], [3.164, 2.975, 16.423], [6.396, 6.218, 6.374], [4.534, 0.766, 11.475], [6.425, 4.864, 7.311], [9.197, 1.808, 7.4], [8.337, 6.256, 12.805], [5.918, 7.503, 7.23], [6.14, 3.351, 6.734], [2.119, 2.193, 6.685], [5.834, 2.175, 7.804], [2.835, 2.869, 9.335], [3.899, 4.96, 5.657], [3.882, 9.788, 11.226], [10.445, 3.09, 5.426], [4.702, 3.563, 5.985], [3.501, 1.958, 11.743], [1.475, 3.409, 11.622], [7.996, 4.912, 10.387], [4.447, 5.367, 13.604], [3.949, 7.215, 11.748], [2.908, 3.22, 10.928], [3.743, 4.586, 11.149], [9.182, 0.739, 9.992], [7.493, 2.953, 5.852], [3.886, 8.566, 18.351], [8.13, 7.46, 10.633], [10.41, 8.272, 9.632], [9.751, 6.635, 15.173], [9.209, 6.753, 8.218], [0.376, 6.528, 6.399], [5.028, 0.92, 8.468], [7.172, 9.628, 14.42], [9.854, 1.72, 8.882], [5.696, 10.062, 7.968], [9.309, 6.097, 6.769], [1.32, 4.409, 7.381], [5.329, 4.474, 14.619], [7.328, 10.063, 22.174], [7.478, 5.937, 18.217], [2.075, 2.327, 23.94], [5.579, 3.698, 22.465], [4.36, 3.826, 15.754], [3.902, 0.584, 18.309], [3.83, 6.282, 23.568], [5.536, 8.64, 20.316], [2.078, 3.697, 22.467], [5.616, 9.898, 18.55], [9.078, 8.949, 22.467], [10.032, 1.212, 18.085], [5.581, 5.137, 23.991], [7.295, 2.045, 19.885], [2.301, 9.844, 18.504], [7.327, 7.537, 21.983], [0.33, 6.284, 23.568], [0.325, 7.536, 21.983], [9.078, 7.578, 23.941], [9.017, 0.884, 20.296], [0.429, 7.852, 16.35], [5.58, 10.387, 23.99], [0.286, 7.384, 19.87], [0.538, 1.715, 15.663], [9.165, 8.679, 20.377], [9.029, 3.463, 20.326], [2.075, 7.577, 23.943], [10.29, 1.511, 12.361], [2.077, 8.948, 22.469], [7.33, 6.283, 23.567], [3.823, 7.536, 21.984], [5.583, 0.896, 20.091], [0.328, 1.034, 23.565], [0.328, 10.061, 22.177], [0.322, 2.214, 19.859], [0.256, 8.83, 18.302], [1.871, 0.874, 19.726], [6.058, 3.311, 13.74], [0.324, 2.285, 21.981], [9.818, 3.76, 16.177], [9.115, 6.14, 20.186], [9.133, 4.755, 18.698], [7.319, 7.244, 19.9], [9.078, 10.387, 23.991], [3.822, 2.285, 21.981], [1.859, 5.264, 17.938], [0.33, 4.813, 22.178], [2.079, 10.386, 23.991], [2.147, 3.266, 20.423], [5.576, 2.328, 23.936], [0.457, 3.821, 18.604], [3.861, 7.21, 19.833], [2.081, 5.135, 23.992], [3.829, 1.034, 23.566], [9.076, 2.328, 23.937], [3.829, 4.812, 22.177], [5.576, 7.578, 23.939], [9.079, 3.699, 22.465], [1.97, 6.184, 19.768], [7.329, 1.035, 23.564], [3.828, 10.061, 22.177], [7.336, 0.735, 18.306], [5.608, 6.13, 19.967], [5.578, 8.949, 22.466], [3.764, 2.052, 19.813], [7.324, 2.288, 21.98], [5.512, 3.405, 20.079], [8.982, 10.008, 18.793], [9.08, 5.137, 23.991], [0.504, 3.569, 14.119], [7.329, 4.814, 22.175], [3.866, 5.822, 18.169], [5.679, 4.735, 18.146], [7.184, 9.693, 15.833], [6.904, 2.512, 14.503], [8.612, 1.72, 16.508], [10.349, 7.799, 12.997], [9.95, 9.526, 11.969], [3.479, 3.2, 18.012], [6.517, 5.173, 15.477], [5.428, 0.638, 12.821], [2.063, 8.671, 20.271], [6.067, 9.612, 16.554], [1.754, 3.808, 16.197], [0.545, 3.208, 15.544], [0.815, 8.608, 14.545], [1.528, 10.188, 16.593], [10.459, 6.281, 18.014], [8.267, 2.688, 14.306], [6.116, 8.746, 12.175], [8.489, 9.923, 16.378], [8.657, 4.926, 14.563], [7.631, 3.317, 18.17], [1.618, 0.915, 16.018]]}, "structure_after_r2SCAN": {"cell_angstrom": [10.5, 10.5, 29.0], "elements": "Si O O Si Si O O O O Si O O O Si O Si O Si O O O O Si O Si Si Si Si O O Si O O O Si Si Si Si O O O O Si O O O Si O O O O O O O O Si O O O O O O O O O Si O Si O Si O Si O O O Hf O O Hf O Hf Hf Hf O O Hf Hf O Hf O O O Hf O Hf O O O O O Hf Hf O O Hf O Hf O O O O O O Hf Hf O O Hf O O O O O Hf O Hf O O O Hf O Hf O O O Hf Hf O O Hf O O O O Ce B B Ce Ce O O O O O O O B O O O O O O Ce O B", "tags": "0111101011101010110111000111001100110100100001010011111111011110001000012122112121212112222112111121222122111121111221221211222222122112121121211111111111111111111111", "positions_angstrom": [[6.169, 8.598, 8.389], [0.018, 5.653, 10.266], [9.887, 3.216, 9.477], [9.296, 0.429, 11.6], [7.597, 6.089, 11.344], [3.147, 6.063, 6.63], [1.421, 7.35, 11.483], [7.966, 6.501, 5.886], [5.364, 8.096, 9.694], [6.652, 10.034, 12.941], [7.394, 8.536, 18.509], [3.481, 0.656, 8.05], [6.069, 5.766, 11.598], [1.668, 5.991, 7.32], [7.803, 0.423, 12.211], [1.436, 3.488, 6.021], [1.96, 6.672, 16.519], [0.289, 2.978, 12.573], [7.749, 8.847, 8.58], [2.905, 1.408, 15.763], [5.269, 1.096, 10.073], [6.6, 1.643, 15.457], [9.06, 3.06, 6.366], [9.16, 4.525, 7.011], [2.323, 1.757, 8.237], [9.541, 4.408, 10.465], [4.527, 5.664, 12.012], [0.88, 7.018, 10.02], [2.502, 4.258, 5.008], [5.231, 5.897, 5.23], [8.861, 7.906, 9.258], [9.593, 3.941, 12.041], [0.892, 1.212, 8.759], [1.892, 6.64, 8.8], [4.826, 8.423, 11.187], [3.194, 2.867, 16.35], [6.396, 6.218, 6.374], [4.51, 0.713, 11.466], [6.425, 4.864, 7.311], [9.197, 1.808, 7.4], [8.394, 6.197, 12.757], [5.918, 7.503, 7.23], [6.14, 3.351, 6.734], [2.119, 2.193, 6.685], [5.834, 2.175, 7.804], [2.846, 2.871, 9.32], [3.899, 4.96, 5.657], [3.865, 9.735, 11.202], [10.445, 3.09, 5.426], [4.702, 3.563, 5.985], [3.466, 1.9, 11.726], [1.491, 3.413, 11.599], [8.018, 4.884, 10.337], [4.428, 5.275, 13.585], [4.0, 7.161, 11.753], [2.926, 3.189, 10.914], [3.787, 4.538, 11.119], [9.155, 0.772, 9.998], [7.493, 2.953, 5.852], [3.88, 8.416, 18.278], [8.105, 7.43, 10.605], [10.398, 8.291, 9.615], [9.767, 6.582, 15.097], [9.209, 6.753, 8.218], [0.376, 6.528, 6.399], [5.028, 0.92, 8.468], [7.172, 9.511, 14.359], [9.854, 1.72, 8.882], [5.696, 10.062, 7.968], [9.309, 6.097, 6.769], [1.32, 4.409, 7.381], [5.344, 4.356, 14.546], [7.317, 9.858, 22.093], [7.473, 5.776, 18.144], [2.064, 2.122, 23.858], [5.568, 3.494, 22.383], [4.408, 3.723, 15.722], [3.895, 0.436, 18.237], [3.819, 6.078, 23.486], [5.532, 8.445, 20.232], [2.067, 3.492, 22.385], [5.605, 9.732, 18.48], [9.067, 8.744, 22.386], [10.022, 1.083, 18.001], [5.57, 4.932, 23.909], [7.294, 1.868, 19.8], [2.296, 9.697, 18.429], [7.316, 7.332, 21.901], [0.319, 6.079, 23.486], [0.314, 7.331, 21.901], [9.067, 7.374, 23.859], [9.006, 0.7, 20.201], [0.43, 7.749, 16.294], [5.569, 10.182, 23.908], [0.271, 7.228, 19.799], [0.557, 1.638, 15.592], [9.149, 8.503, 20.281], [9.019, 3.28, 20.232], [2.064, 7.372, 23.861], [10.32, 1.465, 12.337], [2.066, 8.743, 22.387], [7.319, 6.079, 23.485], [3.812, 7.331, 21.902], [5.589, 0.712, 20.023], [0.318, 0.83, 23.483], [0.317, 9.857, 22.095], [0.322, 2.058, 19.78], [0.256, 8.702, 18.219], [1.857, 0.706, 19.65], [6.0, 3.169, 13.655], [0.314, 2.081, 21.899], [9.841, 3.678, 16.133], [9.12, 5.962, 20.115], [9.133, 4.596, 18.617], [7.321, 7.071, 19.82], [9.067, 10.182, 23.909], [3.811, 2.081, 21.9], [1.848, 5.138, 17.863], [0.319, 4.608, 22.096], [2.068, 10.181, 23.91], [2.146, 3.09, 20.332], [5.565, 2.124, 23.854], [0.462, 3.678, 18.53], [3.846, 7.048, 19.752], [2.07, 4.931, 23.91], [3.818, 0.83, 23.484], [9.065, 2.124, 23.855], [3.818, 4.607, 22.095], [5.565, 7.373, 23.857], [9.068, 3.495, 22.383], [1.948, 6.028, 19.692], [7.318, 0.83, 23.482], [3.817, 9.857, 22.096], [7.326, 0.584, 18.216], [5.597, 5.947, 19.882], [5.567, 8.745, 22.384], [3.756, 1.878, 19.74], [7.313, 2.083, 21.898], [5.51, 3.226, 19.974], [8.965, 9.845, 18.699], [9.069, 4.932, 23.909], [0.503, 3.52, 14.078], [7.318, 4.61, 22.093], [3.846, 5.675, 18.1], [5.664, 4.571, 18.11], [7.185, 9.561, 15.772], [6.905, 2.415, 14.398], [8.62, 1.598, 16.434], [10.384, 7.755, 12.941], [9.871, 9.483, 11.933], [3.478, 3.05, 17.941], [6.576, 5.042, 15.342], [5.397, 0.568, 12.813], [2.056, 8.5, 20.185], [6.066, 9.463, 16.486], [1.787, 3.712, 16.118], [0.559, 3.121, 15.492], [0.807, 8.558, 14.501], [1.546, 10.115, 16.53], [10.444, 6.145, 17.928], [8.256, 2.665, 14.223], [6.147, 8.728, 12.1], [8.493, 9.783, 16.31], [8.702, 4.846, 14.516], [7.644, 3.158, 18.066], [1.642, 0.832, 15.942]]}, "run_times": ["melt and quench of 2 cells with the learned potential PET-MAD, 64 runs (166 atoms): 3,548 to 6,232 s each on 4 vCPUs (AMD EPYC, Intel Xeon).", "r²SCAN relaxation, 127 runs (166 atoms): 503 to 9,206 s each on 16 vCPUs (AMD EPYC, Intel Xeon).", "HSE06 single point, 4 runs (166 atoms): 653 to 1,732 s each on 16 vCPUs (AMD EPYC, Intel Xeon)."]}